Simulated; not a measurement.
{"formula": "Tl3NdDy2Te6", "space_group": "C2/m", "property": "refractive index and optical absorption", "method": {"name": "r²SCAN+rVV10 by independent particles, moved to HSE06's gap, without excitons, local fields, phonons or spin–orbit coupling", "program": "our DFT code", "known_error": "We have no test with 4f electrons held in the core, and in our tests on 54 other crystals with direct gaps over 1.2 eV, it missed the refractive index measured below the gap by 3% on average."}, "notes": ["The onsets share the error of HSE06's gap. In our tests on six semiconductors with 4f electrons in the core, HSE06's gap was narrower than the measured one, mostly an edge of absorption, by 0.35 eV on average and by up to 0.6.", "Coordinates of k are in the reciprocal axes of the conventional cell.", "The remaining notes are on the crystal's structure and ground state.", "Nd and Dy are calculated as trivalent, with their 4f electrons held in the core, so those moments and levels are left out. Their PAW files are pslibrary's, regenerated with an added f projector that was set by agreement with VASP.", "Without spin–orbit coupling, a narrow gap in r²SCAN+rVV10 of a compound of Sb, Te, Hg or Tl can be too wide as well as too narrow.", "With spin–orbit coupling a gap in r²SCAN+rVV10 is usually too narrow, so it needn't be nearer the real one than the gap without.", "The ground state's values with spin–orbit coupling are our DFT code's without it, plus the changes that VASP finds in r²SCAN, since our DFT code can't add it with our PAW files that hold 4f electrons in the core."], "caution": "Some of these results are doubtful; see the notes after them.", "structure": {"cell": {"a": 7.697, "b": 13.329, "c": 8.481, "beta": 107.6}, "sites": [["Tl", "2a", 0, 0, 0], ["Tl", "4g", 0, 0.3363, 0], ["Nd", "2d", 0, 0.5, 0.5], ["Dy", "4h", 0, 0.1671, 0.5], ["Te", "4i", 0.2305, 0, 0.7161], ["Te", "8j", 0.2437, 0.3293, 0.7188]], "relaxed_in": "r²SCAN+rVV10", "starting_structure": "a calculated one from the Alexandria database"}, "values": {"refractive_index_at_long_wavelengths": 3.01, "electronic_permittivity": 9.09, "refractive_index_at_589_nm": 3.55, "refractive_index_at_589_nm_by_polarisation": {"along b": 3.54, "along a": 3.54, "perpendicular to the ab plane": 3.58}, "birefringence_at_long_wavelengths": 0.05, "birefringence_at_589_nm": 0.042, "abbe_number": null, "onset_of_direct_absorption_at_1_per_μm_eV": 2.25, "onset_above_band_gap_eV": 1.31, "onset_of_direct_absorption_at_10_per_μm_eV": 2.76, "direct_absorption_at_589_nm_per_μm": 0.13, "efficiency_of_an_ideal_solar_cell_0.5_μm_thick_by_direct_absorption_percent": 5.9}, "ground_state": {"method": "r²SCAN+rVV10", "program": "our DFT code", "energy_above_hull_meV_per_atom": 2, "magnetic_order_without_4f_moments": "none"}, "notes_on_the_results": {"notes": ["Every transition is moved up by 0.23 eV, which makes the least direct gap 1.65 eV, as in HSE06. The band gap in HSE06 is 0.94 eV, and without phonons nothing is absorbed between the two.", "The transition across r²SCAN+rVV10's least direct gap, at a point near k = (0, 0.1, 0.5), is forbidden or nearly so: its Kane energy 2|p|²/m is under 0.01 eV. The first transition at that point whose mean Kane energy is 1 eV or more lies 1.16 eV higher.", "Direct absorption that is under 1 per μm, but can still matter in a thick piece, begins at the least direct gap of 1.65 eV.", "The polarisations' onsets lie close together: their spread, from where one reaches 1 per μm to where all do, is 0.03 eV.", "Up to 9 eV, the mean ε₂, smoothed by 0.1 eV, has peaks of 13 at 3.1 eV, 20 at 4.3 eV and 3.0 at 7.6 eV.", "Light of 589 nm lies above the direct gap, so the index there is the real part of a complex one, which we haven't tested and which can change fast with the wavelength. The mean index rises by 0.5771 from 656 to 486 nm, for an Abbe number of 4.4, which doesn't count, since the crystal absorbs at or near those wavelengths.", "Sunlight (AM1.5G) offers 51.6 mA/cm² above the band gap of 0.94 eV, of which a film 500 nm thick on a mirror, with no reflection at its front, absorbs 10.5 by direct transitions. With only the radiative loss of a perfect absorber with that gap, a film's efficiency would be 5.9%. With so indirect a gap a real film also absorbs with a phonon's help, as silicon does, and could be far more efficient.", "If p, d or f levels of Tl and Te form a band edge, spin–orbit coupling mixes them, which can brighten a weak or forbidden transition, though not one that parity forbids. The 4f electrons of Nd and Dy are held in the core, so every transition from or to them is missing, and the real crystal can absorb light below these onsets.", "Spin–orbit coupling, which is left out, narrows the least direct gap by an estimated 0.22 eV, and may move the onsets by as much. The absorption at 589 nm could then be much stronger.", "The remaining notes are on the crystal's structure and ground state.", "The ground state's band edges weren't searched for again with spin–orbit coupling, so its gap with that may be too wide."]}, "run_times": {"this_property": ["Our DFT code, HSE06 single point with band energies (12 atoms, 36 k-points, bands at 6 k-points): 2.8 min on 32 vCPUs (Intel Xeon).", "Our DFT code, r²SCAN+rVV10 single point with independent-particle optics (12 atoms, 100 k-points, 170 bands, k·p interpolation between the k-points): 74 s on 16 vCPUs (Intel Xeon).", "Our DFT code, r²SCAN+rVV10 single point with independent-particle optics (12 atoms, 100 k-points, 1 k-point for the optics, 36 empty bands): 45 s on 16 vCPUs (Intel Xeon).", "Together these used 2.0 vCPU-hours."]}}